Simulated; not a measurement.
{"defect": "Ga in place of Al", "place": "1.8 Å into the amorphous Al₂O₃ from interface 2, β-Ga₂O₃(-201) over amorphous Al₂O₃", "stack": "amorphous Al₂O₃ on β-Ga₂O₃(-201)", "series": ["Ga on the Al site of amorphous Al₂O₃ in a stack of amorphous Al₂O₃ on β-Ga₂O₃(-201), by its depth at interface 2, β-Ga₂O₃(-201) over amorphous Al₂O₃"], "model": "The clean cell has 270 atoms and is 10.6 × 10.6 Å in the plane. It repeats 14 Å of β-Ga₂O₃ and 11 Å of amorphous Al₂O₃, with no vacuum. The periodic stack has 14 Å of β-Ga₂O₃(-201), at its own lattice, and 11 Å of amorphous Al₂O₃, with two abrupt interfaces and no hydrogen. The glass was melted and quenched between the crystal's faces, with springs to keep the crystal whole, on the learned potential NEP89, and then annealed on the learned potential PET-MAD, while a restraint kept the layers from polarising along the normal. This one was chosen from 8 that r²SCAN relaxed, by their energies, gaps, built-in fields and odd coordinations. r²SCAN aged it by keeping whichever of 350 local disturbances lowered it, and relaxed its atoms and its period. It keeps a mean in-plane tension of 4 GPa, the interfaces' own included. It is one model of many possible local structures. The Al₂O₃ has partly ordered, following the crystal, with its O in five planes, so it is no true glass, though its band edges are taken as the glass's.", "method": "Plane-wave PAW DFT in our DFT code, with waves that fade out about a cutoff of 510 eV and end at 561, the one k-point (¼, ¼, ¼) and 0.01 eV of Gaussian smearing. The meta-GGA r²SCAN and the screened hybrid HSE06 each relaxed all the atoms, at a fixed lattice. The learned potential PET-MAD, which knows no charge, relaxed 50 starts near this site and proposed 12 forms. Rough neutral single points, and then the relaxed states' orbitals, suggested which charges could be stable with the Fermi level between about 0.0 and 5.8 eV on HSE06's scale below. No charge past ±4 was tried, nor past ±2 in a cell that differs from the clean one only by an O atom or an added H. r²SCAN relaxed the likeliest forms, and some that were built by rule, with the charge 0 or −1. In each charge that it held, it also relaxed any new form among the lowest two that another learned potential found from those forms and 32 or more distortions. That search had two rounds, whose starts and forms are counted together, repeats included. The second had more and other distortions, and handed up to twice as many forms to r²SCAN. HSE06 relaxed the lowest of them and further starts, with the charge 0 or −1. Each charge's lowest state was then solved again, in every functional, with a free spin and a search for lower electronic states. A charge counts only if it stays at the defect. Its periodic images are removed by this study's own solution of Komsa and Pasquarello's model, with a Gaussian charge and a fitted dipole between layers of calculated permittivity, lined up at the far atoms. As a check, HSE06 relaxed each state again in a cell of twice the area, without that search. A layer's band edges are calculated apart, in the same functional on a k-mesh, and lined up by the potential at its inner atoms. They are the bulk material's, and lack a thin layer's confinement, though a monolayer's are those of the lone sheet. A crystal's have r²SCAN's shift from spin–orbit coupling, which nothing else has, and a glass's lie in the tails of its bands. No energy has vibrations or temperature.", "known_errors": "Against 10 measured levels of dangling bonds at Si and SiC under SiO₂, HSE06 was 0.58 eV off on average (28% of the gap). That failed our check, as it did no better between like cases than predicting no change. On Si its +1/0 levels were on average 0.31 eV too low (28%), and its 0/−1 levels 0.13 eV too high (12%). On SiC those of a C adatom over a second-layer C, which may not be the measured centre, were 2.01 eV too high (62%). Against 46 measured levels of main-group defects in bulk crystals, placed in the middle of such stacks' channels, HSE06 gave a value for 43, and was 0.13 eV off on average (7% of the gap). That missed our marks, but beat predicting no change between like cases. Against 24 measured levels of transition metals placed likewise, HSE06 was 0.18 eV off on average (13% of the gap). That passed our check. Against 9 measured levels in insulators, which are less surely assigned, HSE06 gave a value for 7, and was 0.54 eV off on average (8% of the insulator's calculated gap), mostly too low. That missed our marks, but beat predicting no change between like cases. Against 36 measured valence offsets at insulators, HSE06 was 0.73 eV off on average (36% of their size), mostly too low. That missed our marks, but beat predicting no change between like cases. HSE06's isotropic hyperfine couplings were a median of 22% from 9 measured ones. That missed our marks, but beat predicting no change between like cases. This stack's HSE06 barrier for holes from β-Ga₂O₃ into amorphous Al₂O₃, as a mean over its interfaces, is 0.77 eV (14% of the latter layer's calculated gap) under the median of 3 laboratories' measurements, which span 0.8 eV. A 4×4 k-mesh moved r²SCAN's formation energies of seven defects by up to 0.03 eV (about 1%) in a stack on Si that is 12 Å wide, and a Si vacancy's by 0.18 eV (about 5%) in one of 11 Å. The search for forms had one round unless the method says two, and it can miss a lower one, above all in a glass. After one round, a harder search put some charge over 0.1 eV lower in r²SCAN in 18 of 70 random defects, by 0.55 eV on average (19% of those formation energies) and up to 1.3. After two, a third round did so in 8 of 50 others, by 0.47 eV on average (23% of those formation energies) and up to 1.0. A state with fewer than two unpaired electrons had our DFT code's light search for lower electronic states, and its standard one lowered none of 180 such states. In 139 defects, VASP's r²SCAN levels on the same structures differed by 0.02 eV on average (0.8% of the first layer's HSE06 gap).", "notes": ["None of the other charges that were tried gave HSE06 a deep level in that range. This cell can't show a shallow level.", "The defect may have further levels in its own layer's wider gap, since a charge whose orbital lies in the bands of β-Ga₂O₃ can't be kept on it here.", "In HSE06 the valence band of amorphous Al₂O₃ reaches into the gap of β-Ga₂O₃, to 0.71 eV, so a level or a Fermi level under that lies in that band."], "conventions": "Edges, levels and orbitals count from each functional's own valence edge of β-Ga₂O₃, where that layer comes nearest to the defect. A formation energy has the Fermi level there, and exchanges atoms with α-Ga and fcc Al. A solid element has its r²SCAN structure, a dense k-mesh, and no spin unless it's Cr, Mn, Fe, Co or Ni. A hybrid's energy for a metal is a doubtful zero, as the program often warned there of an unstable state, and its search lowered Co and Ni by 0.1 to 0.3 eV an atom. Atoms keep their numbers in the clean stack. The near atoms' places count from the defect's centre, with z across the layers. Each is at its periodic image nearest that, so a bond may cross the cell's edge. An IAO charge is an atom's charge in our DFT code's intrinsic atomic orbitals.", "the_site_in_the_clean_stack_in_HSE06": {"atoms": [{"atom": "Al156", "bonds_angstrom": ["O 1.788", "O 1.800", "O 1.809", "O 1.820"], "bond_angles_degrees": [104.4, 104.7, 107.7, 107.9, 114.7, 116.5], "iao_charge": 1.36}]}, "band_edges_eV": {"HSE06": {"β-Ga₂O₃": {"valence": 0.0, "conduction": 4.19}, "amorphous Al₂O₃": {"valence": 0.71, "conduction": 6.15}}, "HISS": {"β-Ga₂O₃": {"valence": 0.0, "conduction": 5.35}, "amorphous Al₂O₃": {"valence": 0.76, "conduction": 7.27}}, "TASK": {"β-Ga₂O₃": {"valence": 0.0, "conduction": 4.22}, "amorphous Al₂O₃": {"valence": 0.73, "conduction": 6.85}}, "r²SCAN": {"β-Ga₂O₃": {"valence": 0.0, "conduction": 3.02}, "amorphous Al₂O₃": {"valence": 0.68, "conduction": 5.05}}, "G₀W₀ from HSE06, in the bulk crystal, on HSE06's scale, with no like correction to the defect's levels": {"known_error": "G₀W₀'s edges aren't shown to be better than the hybrids'. It has no vertex terms or vibrations, its gap of Si is 1.41 eV, or 26% over the 1.12 measured at room temperature, and a start from r²SCAN made seven crystals' gaps 6 to 15% narrower.", "β-Ga₂O₃": {"valence": -1.09, "conduction": 4.38}}}, "lowest held charges as the Fermi level rises through the gap of β-Ga₂O₃": {"HSE06": ["0"], "HISS": ["0"], "TASK": ["0"], "r²SCAN": ["0"]}, "charge_states": [{"charge": "0", "formation_energy_eV": {"HSE06": 2.67, "HISS": 2.82, "r²SCAN": 2.77}, "in_HSE06": {"net_spin_moment_mu_B": 0, "atoms": [{"atom": "Ga271", "bonds_angstrom": {"O225": 1.86, "O203": 1.867, "O236": 1.878, "O199": 1.885}, "bond_angles_degrees": [103.9, 104.1, 107.7, 107.9, 115.2, 117.0], "iao_charge": 1.18}], "new_bonds_angstrom": {"O199–Ga271": 1.89, "O203–Ga271": 1.87, "O225–Ga271": 1.86, "O236–Ga271": 1.88}, "largest_move_of_a_host_atom_angstrom": {"within 5 Å": 0.07, "beyond": 0.02}, "included_correction_for_periodic_images_eV": 0.0, "near_atoms_angstrom": {"Ga271": [0.0, 0.0, 0.0], "O225": [-1.64, -0.48, 0.74], "O203": [-0.2, 0.02, -1.86], "O236": [0.26, 1.77, 0.57], "O199": [1.19, -1.3, 0.67], "O242": [2.42, -0.09, -1.46], "Al184": [-2.15, -2.05, 0.18], "Al158": [2.38, -1.77, -0.73], "Al167": [1.33, 0.31, -2.77], "Al160": [-1.07, 2.91, 0.13], "Al192": [1.71, 2.16, 1.61], "O247": [0.98, -2.54, -1.74], "Al188": [-2.67, 0.53, 1.88], "Al176": [-1.89, -0.29, -2.73], "O267": [3.07, 1.09, 0.96], "O265": [-2.21, -2.1, -1.55], "O138": [1.65, 0.55, 2.95]}}, "change of HSE06's formation energy in a cell of twice the area, eV": 0.0, "higher_forms_without_the_electronic_search": {"r²SCAN": [{"eV_higher": 1.12, "net_spin_moment_mu_B": 0, "new_bonds_angstrom": {"O124–Ga271": 2.02, "O138–Ga271": 2.01, "O139–Al185": 2.28, "Al184–O199": 2.05, "Al184–O203": 2.0, "Al184–O247": 2.03, "O199–Ga271": 1.99, "O225–Ga271": 1.86, "O236–Ga271": 1.89}, "broken_bonds_angstrom": {"Ga2–O267": 2.41, "O124–Al188": 2.29, "O135–Al185": 2.5, "O138–Al192": 2.64, "Al184–O241": 3.82}}]}}], "to_add_to_HSE06's_formation_energies_eV": {"with Ga from β-Ga₂O₃ that is in equilibrium with the element O": 4.9, "with Al from amorphous Al₂O₃ that is in equilibrium with the element O": -7.49}, "charges_tried_and_not_held": {"HSE06": {"−1": "an electron lay in the stack's own empty states, wholly or in part"}, "r²SCAN": {"−1": "an electron lay in the stack's own empty states, wholly or in part"}}, "agreement_of_the_functionals": {"formation_energies_of_one_sign": "1 of 1"}, "run_times": ["r²SCAN relaxation in our DFT code (270 atoms): 60 s on 16 vCPUs (AMD EPYC).", "search of the defect's forms with the learned potential PET-MAD, 2 runs (270 atoms): 180 to 247 s each on 16 vCPUs (AMD EPYC, Intel Xeon).", "r²SCAN single point with a search for lower states in our DFT code (270 atoms): 108 s on 16 vCPUs (AMD EPYC).", "r²SCAN rough single points on the proposed forms in our DFT code, 4 runs (270 atoms): 74 to 159 s each on 16 vCPUs (AMD EPYC 9755, Intel Xeon 6975P-C, Intel Xeon Platinum 8375C).", "r²SCAN relaxation in our DFT code, 6 runs (270 atoms): 10 to 15 s each on one H100.", "relaxations with a learned potential, and not DFT, 2 runs (270 atoms): 8 to 13 s each on one shared H100.", "r²SCAN single point with a search for lower states in our DFT code (270 atoms): 11 s on one H100.", "HSE06 relaxation in our DFT code (270 atoms): 278 s on 16 vCPUs (AMD EPYC).", "HSE06 single point with a search for lower states in our DFT code (270 atoms): 558 s on 32 vCPUs (AMD EPYC).", "HSE06 relaxation in our DFT code, 4 runs (270 to 540 atoms): 15 to 35 s each on one H100.", "HSE06 single point with a search for lower states in our DFT code (270 atoms): 37 s on one H100.", "HISS single point with a search for lower states in our DFT code (270 atoms): 51 s on one H100.", "HISS single point with a search for lower states in our DFT code (270 atoms): 734 s on 32 vCPUs (AMD EPYC).", "TASK single point with a search for lower states in our DFT code (270 atoms): 12 s on one H100.", "TASK single point with a search for lower states in our DFT code (270 atoms): 107 s on 16 vCPUs (AMD EPYC)."]}